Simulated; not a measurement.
{"formula": "Nb3Si", "space_group": "Pm-3n", "property": "relaxed structure and formation energy", "method": {"name": "r²SCAN", "program": "dft", "known_error": "On alloys and other crystals with few anions or none in our tests, it missed measured formation enthalpies by 0.05 eV per atom and volumes by 1.5% on average."}, "notes": ["A learned potential took the relaxation's first steps, and DFT finished it. No distortion of lower symmetry was looked for, except any that an order of spins or orbitals brings, so the crystal may be unstable against one.", "The hull is built from a list of measured and predicted phases of these elements, in the same method. Most of those were relaxed by a learned potential and then loosely by DFT, which in a few left the potential's cell as it was.", "In our tests the cohesive energies of 22 transition metals missed by 0.4 eV per atom on average, and a compound carries its elements' errors in proportion.", "The states at the Fermi level are averaged over about 0.1 eV.", "The formation energy is relative to bcc Nb and diamond Si.", "A real form can lie above another if it is made at high pressure or temperature. DFT can also misrank two forms, as r²SCAN puts rutile above anatase, and hcp Co above bcc."], "values": {"formation_energy_eV_per_atom": -0.407, "energy_above_hull_meV_per_atom": 85, "cohesive_energy_eV_per_atom": 6.4, "band_gap_eV": 0.0, "states_at_fermi_level_per_eV_per_atom": 1.3, "unenhanced_sommerfeld_coefficient_mJ_per_K2_per_mol_of_atoms": 3.07, "density_g_per_cm3": 7.69, "volume_Å3_per_atom": 16.56, "magnetic_order": "none", "dimensions_of_bonding": 3, "is_polar": false, "nearest_neighbours_Å": {"Nb–Nb": 2.55, "Nb–Si": 2.85}, "neighbours": {"Nb": "10 Nb (2 at 2.55 and 8 at 3.12 Å) and 4 Si at 2.85 Å", "Si": "12 Nb at 2.85 Å [icosahedron]"}, "lowest_mixture_of_other_formulas": [{"formula": "Nb5Si3", "space_group": "I4/mcm", "share_of_atoms": 0.667, "formation_energy_eV_per_atom": -0.738, "structure_is_from": "the Materials Project"}, {"formula": "Nb", "share_of_atoms": 0.333}], "energy_above_that_mixture_meV_per_atom": 85}, "measured": ["The measured superconducting critical temperature is 18 K, on a sample that was 50–70% A15 phase (quoted by Lim et al., Journal of Physics: Condensed Matter, 2021).", "Measured: Sommerfeld coefficient 6 mJ/(K²·mol of atoms) (A15).", "Measured: band gap 0 eV (A15, a metal, no gap).", "Measured on Nb3Si (hexagonal): density 7.8 g/cm³.", "Measured on Nb3Si (Pm-3m): volume 18.79 Å³/atom (diffraction)."], "structure": {"cell": {"a": 5.098}, "sites": [["Nb", "6c", 0.25, 0, 0.5], ["Si", "2a", 0, 0, 0]], "relaxed_in": "r²SCAN", "before_relaxation": {"source": "a calculated one from the Materials Project", "space_group": "Pm-3n", "cell": {"a": 5.128}, "sites": [["Nb", "6c", 0.25, 0, 0.5], ["Si", "2a", 0, 0, 0]]}}, "notes_on_the_results": {"notes": ["Another structure of this formula, a measured one (COD 2106741) in space group P4_2/n, lies 74 meV per atom below the crystal. That structure has a formation energy of −0.481 eV per atom and 17.0 Å³ per atom, and is listed with 32 atoms in its primitive cell. On its own mesh of k-points, that structure's gap is zero in r²SCAN.", "The relaxed crystal is itself among the listed phases, one from the Materials Project, and the Materials Project or the COD lists a sample in its space group.", "No lower state came from starting with parallel or opposed spins."]}, "run_times": {"relaxation_and_ground_state": ["r²SCAN single point, 9 runs: from 8 s (8 atoms, 256 k-points, spin-polarised, light settings) to 99 s (16 atoms, 128 k-points, spin-polarised, light settings) on 4 vCPUs, summing to 5.2 min.", "r²SCAN single point, 2 runs (16 atoms, 128 k-points, spin-polarised, light settings): 8 to 12 s each on 16 vCPUs (AMD EPYC).", "r²SCAN relaxation (8 atoms, 250 k-points, 5 steps): 18 s on 4 vCPUs (Intel Xeon).", "r²SCAN single point with band energies, 2 runs (8 atoms, 500 k-points, bands at 78 k-points): 9 to 10 s each on 4 vCPUs (Intel Xeon).", "Together these used 29 vCPU-minutes."]}}